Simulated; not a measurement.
{"material": "amorphous Nb₀.₈Hf₀.₂O₂.₄ on GaN", "family": "amorphous insulators on GaN and silicon carbide", "design": {"channel": "GaN", "host": "Nb", "guest": "Hf", "share": 0.2, "nitrogen": 0}, "what": "one periodic stack of amorphous Nb₀.₈Hf₀.₂O₂.₄ and GaN(0001), with two interfaces", "formula": "Ga120Hf6Nb24H18N120O81", "method": "Quenched from the melt with the learned potential PET-MAD, and partly relaxed in r²SCAN with the channel's inner planes held. The barriers use this stack's line-up, HSE06 edges for the channel, and dielectric-dependent PBE0 edges for the vibrating glass. The channel is two mirrored halves, whose backs are capped with hydrogen and face each other across a gap.", "check_against_measurements": {"summary": "Barriers for holes were compared with 18 photoemission values from three groups, mostly of simple oxides on GaN. A change of insulator within one group's values was 0.63 eV off, against 1.03 eV for predicting no change, but among the metal oxides alone it was hardly better than predicting no change. Barriers for electrons failed the same check (1.6 eV off, no better than no change), and oxynitrides, the interface's own dipole and the other properties are unchecked.", "properties": {"barrier for holes": {"bar": "missed, with an error in a change of 0.63 eV, where 0.5 was allowed and predicting no change gives 1.03", "least_change_taken_as_resolved": "0.65 eV"}}, "failed": {"barrier for electrons": "an error in a change of 1.63 eV, against a bar of 0.50 and 1.60 for predicting no change"}}, "known_limit": "Against 12 measured cases on GaN and SiC, ten of this method's conduction edges were within about 0.8 eV, as often high as low. MgO's was about 3 eV too low, and that of an oxide of Al and Ti 1.5 eV too high. So a change in the barrier for electrons between insulators was no better than predicting none.", "caveats": ["By our own rule, a cell is partly crystallised if its cations' strongest Bragg peak is over half a perfect crystal's. Glassy ones have 0.15 to 0.4 of it, and some lie between.", "The hybrid's gaps of these glasses can miss those of real films by about 2 eV either way. Silica's is 9.9 eV against a measured 8.9 (Afanas'ev and Stesmans, 2000), and MgO's barriers on GaN are 2.3 eV for holes and 0.1 for electrons, against a measured 1.2 and 2.8 (Supardan and colleagues, 2019)."], "quench_ps": 13.8, "partly_crystallised": false, "strongest_bragg_peak_of_the_cations": 0.3, "barriers_ev": {"electrons": 0.641, "holes": 1.343}, "r2scan_gap_at_one_k_point_ev": 2.332, "largest_force_left_ev_angstrom": 0.062, "structure_from_learned_potential": {"lattice_angstrom": [[9.567, 5.524, 0.0], [-9.567, 5.524, 0.0], [0.0, 0.0, 47.81]], "sites_fractional": [["Ga", 0.9992, 0.5032, 0.5868], ["Ga", 0.1694, 0.8352, 0.5869], ["Ga", 0.9999, 0.9991, 0.5879], ["Ga", 0.162, 0.333, 0.5873], ["Ga", 0.3312, 0.6649, 0.5869], ["Ga", 0.3276, 0.1647, 0.5874], ["Ga", 0.4953, 0.4977, 0.5867], ["Ga", 0.6685, 0.8332, 0.5876], ["Ga", 0.503, 0.0099, 0.5868], ["Ga", 0.6657, 0.3358, 0.5866], ["Ga", 0.837, 0.6691, 0.584], ["Ga", 0.834, 0.1731, 0.5885], ["N", 0.1668, 0.6674, 0.5731], ["N", 0.3338, 0.0012, 0.5733], ["N", 0.1614, 0.1674, 0.5733], ["N", 0.3301, 0.4994, 0.573], ["N", 0.5008, 0.8366, 0.5758], ["N", 0.4966, 0.3312, 0.5741], ["N", 0.6646, 0.6646, 0.5735], ["N", 0.8328, 0.0037, 0.5749], ["N", 0.6712, 0.1728, 0.5727], ["N", 0.8333, 0.5007, 0.5724], ["N", 0.0045, 0.8368, 0.5727], ["N", 0.9982, 0.3365, 0.5738], ["Ga", 0.1665, 0.6666, 0.5326], ["Ga", 0.3333, 0.0002, 0.5327], ["Ga", 0.1658, 0.1668, 0.5329], ["Ga", 0.3323, 0.4995, 0.5326], ["Ga", 0.5001, 0.8339, 0.5334], ["Ga", 0.4994, 0.3326, 0.533], ["Ga", 0.6658, 0.6661, 0.5325], ["Ga", 0.8338, 0.0012, 0.5335], ["Ga", 0.6681, 0.1679, 0.5325], ["Ga", 0.8336, 0.4995, 0.5321], ["Ga", 0.0016, 0.8347, 0.5323], ["Ga", 0.9997, 0.3335, 0.5329], ["N", 0.0, 0.5, 0.5191], ["N", 0.1667, 0.8333, 0.5191], ["N", 0.0, 0.0, 0.5191], ["N", 0.1667, 0.3333, 0.5191], ["N", 0.3333, 0.6667, 0.5191], ["N", 0.3333, 0.1667, 0.5191], ["N", 0.5, 0.5, 0.5191], ["N", 0.6667, 0.8333, 0.5191], ["N", 0.5, 0.0, 0.5191], ["N", 0.6667, 0.3333, 0.5191], ["N", 0.8333, 0.6667, 0.5191], ["N", 0.8333, 0.1667, 0.5191], ["Ga", 0.0, 0.5, 0.4782], ["Ga", 0.1667, 0.8333, 0.4782], ["Ga", 0.0, 0.0, 0.4782], ["Ga", 0.1667, 0.3333, 0.4782], ["Ga", 0.3333, 0.6667, 0.4782], ["Ga", 0.3333, 0.1667, 0.4782], ["Ga", 0.5, 0.5, 0.4782], ["Ga", 0.6667, 0.8333, 0.4782], ["Ga", 0.5, 0.0, 0.4782], ["Ga", 0.6667, 0.3333, 0.4782], ["Ga", 0.8333, 0.6667, 0.4782], ["Ga", 0.8333, 0.1667, 0.4782], ["N", 0.1667, 0.6667, 0.4648], ["N", 0.3333, 1.0, 0.4648], ["N", 0.1667, 0.1667, 0.4648], ["N", 0.3333, 0.5, 0.4648], ["N", 0.5, 0.8333, 0.4648], ["N", 0.5, 0.3333, 0.4648], ["N", 0.6667, 0.6667, 0.4648], ["N", 0.8333, 1.0, 0.4648], ["N", 0.6667, 0.1667, 0.4648], ["N", 0.8333, 0.5, 0.4648], ["N", 0.0, 0.8333, 0.4648], ["N", 1.0, 0.3333, 0.4648], ["Ga", 0.1667, 0.6667, 0.4239], ["Ga", 0.3333, 1.0, 0.4239], ["Ga", 0.1667, 0.1667, 0.4239], ["Ga", 0.3333, 0.5, 0.4239], ["Ga", 0.5, 0.8333, 0.4239], ["Ga", 0.5, 0.3333, 0.4239], ["Ga", 0.6667, 0.6667, 0.4239], ["Ga", 0.8333, 1.0, 0.4239], ["Ga", 0.6667, 0.1667, 0.4239], ["Ga", 0.8333, 0.5, 0.4239], ["Ga", 0.0, 0.8333, 0.4239], ["Ga", 1.0, 0.3333, 0.4239], ["N", 0.0, 0.5, 0.4105], ["N", 0.1667, 0.8333, 0.4105], ["N", 0.0, 0.0, 0.4105], ["N", 0.1667, 0.3333, 0.4105], ["N", 0.3333, 0.6667, 0.4105], ["N", 0.3333, 0.1667, 0.4105], ["N", 0.5, 0.5, 0.4105], ["N", 0.6667, 0.8333, 0.4105], ["N", 0.5, 0.0, 0.4105], ["N", 0.6667, 0.3333, 0.4105], ["N", 0.8333, 0.6667, 0.4105], ["N", 0.8333, 0.1667, 0.4105], ["Ga", 0.0, 0.5, 0.3696], ["Ga", 0.1667, 0.8333, 0.3696], ["Ga", 0.0, 0.0, 0.3696], ["Ga", 0.1667, 0.3333, 0.3696], ["Ga", 0.3333, 0.6667, 0.3696], ["Ga", 0.3333, 0.1667, 0.3696], ["Ga", 0.5, 0.5, 0.3696], ["Ga", 0.6667, 0.8333, 0.3696], ["Ga", 0.5, 0.0, 0.3696], ["Ga", 0.6667, 0.3333, 0.3696], ["Ga", 0.8333, 0.6667, 0.3696], ["Ga", 0.8333, 0.1667, 0.3696], ["N", 0.1667, 0.6667, 0.3562], ["N", 0.3333, 1.0, 0.3562], ["N", 0.1667, 0.1667, 0.3562], ["N", 0.3333, 0.5, 0.3562], ["N", 0.5, 0.8333, 0.3562], ["N", 0.5, 0.3333, 0.3562], ["N", 0.6667, 0.6667, 0.3562], ["N", 0.8333, 1.0, 0.3562], ["N", 0.6667, 0.1667, 0.3562], ["N", 0.8333, 0.5, 0.3562], ["N", 0.0, 0.8333, 0.3562], ["N", 1.0, 0.3333, 0.3562], ["H", 0.3333, 1.0, 0.3348], ["H", 0.1667, 0.1667, 0.3348], ["H", 0.3333, 0.5, 0.3348], ["H", 0.5, 0.8333, 0.3348], ["H", 0.6667, 0.6667, 0.3348], ["H", 0.6667, 0.1667, 0.3348], ["H", 0.8333, 0.5, 0.3348], ["H", 0.0, 0.8333, 0.3348], ["H", 1.0, 0.3333, 0.3348], ["Ga", 0.993, 0.4997, 0.9999], ["Ga", 0.1616, 0.8365, 0.0027], ["Ga", 0.9958, 0.0024, 0.9995], ["Ga", 0.1627, 0.3338, 0.0013], ["Ga", 0.3259, 0.6635, 0.9982], ["Ga", 0.3281, 0.165, 0.9992], ["Ga", 0.4966, 0.5018, 0.9992], ["Ga", 0.6646, 0.8317, 1.0], ["Ga", 0.4918, 0.9977, 0.9999], ["Ga", 0.6626, 0.3354, 0.0021], ["Ga", 0.834, 0.6689, 0.0004], ["Ga", 0.8288, 0.1647, 0.9994], ["N", 0.1612, 0.6669, 0.0131], ["N", 0.3305, 0.0024, 0.0146], ["N", 0.1636, 0.1669, 0.0134], ["N", 0.3302, 0.5008, 0.0134], ["N", 0.495, 0.8305, 0.0117], ["N", 0.4929, 0.3331, 0.0129], ["N", 0.6652, 0.6657, 0.013], ["N", 0.8287, 1.0, 0.0137], ["N", 0.6616, 0.165, 0.0124], ["N", 0.8312, 0.5018, 0.0145], ["N", 0.9941, 0.837, 0.0145], ["N", 0.9935, 0.3325, 0.0132], ["Ga", 0.1662, 0.6663, 0.0541], ["Ga", 0.3334, 0.001, 0.0548], ["Ga", 0.1664, 0.1662, 0.0541], ["Ga", 0.3334, 0.5005, 0.0541], ["Ga", 0.4991, 0.8326, 0.0535], ["Ga", 0.4982, 0.3333, 0.054], ["Ga", 0.6667, 0.6664, 0.054], ["Ga", 0.8332, 0.0, 0.0542], ["Ga", 0.6663, 0.1661, 0.054], ["Ga", 0.834, 0.5009, 0.0547], ["Ga", 0.9988, 0.834, 0.0547], ["Ga", 0.9989, 0.3331, 0.0541], ["N", 0.0, 0.5, 0.0677], ["N", 0.1667, 0.8333, 0.0677], ["N", 0.0, 0.0, 0.0677], ["N", 0.1667, 0.3333, 0.0677], ["N", 0.3333, 0.6667, 0.0677], ["N", 0.3333, 0.1667, 0.0677], ["N", 0.5, 0.5, 0.0677], ["N", 0.6667, 0.8333, 0.0677], ["N", 0.5, 0.0, 0.0677], ["N", 0.6667, 0.3333, 0.0677], ["N", 0.8333, 0.6667, 0.0677], ["N", 0.8333, 0.1667, 0.0677], ["Ga", 0.0, 0.5, 0.1086], ["Ga", 0.1667, 0.8333, 0.1086], ["Ga", 0.0, 0.0, 0.1086], ["Ga", 0.1667, 0.3333, 0.1086], ["Ga", 0.3333, 0.6667, 0.1086], ["Ga", 0.3333, 0.1667, 0.1086], ["Ga", 0.5, 0.5, 0.1086], ["Ga", 0.6667, 0.8333, 0.1086], ["Ga", 0.5, 0.0, 0.1086], ["Ga", 0.6667, 0.3333, 0.1086], ["Ga", 0.8333, 0.6667, 0.1086], ["Ga", 0.8333, 0.1667, 0.1086], ["N", 0.1667, 0.6667, 0.122], ["N", 0.3333, 1.0, 0.122], ["N", 0.1667, 0.1667, 0.122], ["N", 0.3333, 0.5, 0.122], ["N", 0.5, 0.8333, 0.122], ["N", 0.5, 0.3333, 0.122], ["N", 0.6667, 0.6667, 0.122], ["N", 0.8333, 1.0, 0.122], ["N", 0.6667, 0.1667, 0.122], ["N", 0.8333, 0.5, 0.122], ["N", 0.0, 0.8333, 0.122], ["N", 1.0, 0.3333, 0.122], ["Ga", 0.1667, 0.6667, 0.163], ["Ga", 0.3333, 1.0, 0.163], ["Ga", 0.1667, 0.1667, 0.163], ["Ga", 0.3333, 0.5, 0.163], ["Ga", 0.5, 0.8333, 0.163], ["Ga", 0.5, 0.3333, 0.163], ["Ga", 0.6667, 0.6667, 0.163], ["Ga", 0.8333, 1.0, 0.163], ["Ga", 0.6667, 0.1667, 0.163], ["Ga", 0.8333, 0.5, 0.163], ["Ga", 0.0, 0.8333, 0.163], ["Ga", 1.0, 0.3333, 0.163], ["N", 0.0, 0.5, 0.1764], ["N", 0.1667, 0.8333, 0.1764], ["N", 0.0, 0.0, 0.1764], ["N", 0.1667, 0.3333, 0.1764], ["N", 0.3333, 0.6667, 0.1764], ["N", 0.3333, 0.1667, 0.1764], ["N", 0.5, 0.5, 0.1764], ["N", 0.6667, 0.8333, 0.1764], ["N", 0.5, 0.0, 0.1764], ["N", 0.6667, 0.3333, 0.1764], ["N", 0.8333, 0.6667, 0.1764], ["N", 0.8333, 0.1667, 0.1764], ["Ga", 0.0, 0.5, 0.2173], ["Ga", 0.1667, 0.8333, 0.2173], ["Ga", 0.0, 0.0, 0.2173], ["Ga", 0.1667, 0.3333, 0.2173], ["Ga", 0.3333, 0.6667, 0.2173], ["Ga", 0.3333, 0.1667, 0.2173], ["Ga", 0.5, 0.5, 0.2173], ["Ga", 0.6667, 0.8333, 0.2173], ["Ga", 0.5, 0.0, 0.2173], ["Ga", 0.6667, 0.3333, 0.2173], ["Ga", 0.8333, 0.6667, 0.2173], ["Ga", 0.8333, 0.1667, 0.2173], ["N", 0.1667, 0.6667, 0.2307], ["N", 0.3333, 1.0, 0.2307], ["N", 0.1667, 0.1667, 0.2307], ["N", 0.3333, 0.5, 0.2307], ["N", 0.5, 0.8333, 0.2307], ["N", 0.5, 0.3333, 0.2307], ["N", 0.6667, 0.6667, 0.2307], ["N", 0.8333, 1.0, 0.2307], ["N", 0.6667, 0.1667, 0.2307], ["N", 0.8333, 0.5, 0.2307], ["N", 0.0, 0.8333, 0.2307], ["N", 1.0, 0.3333, 0.2307], ["H", 0.3333, 1.0, 0.252], ["H", 0.1667, 0.1667, 0.252], ["H", 0.3333, 0.5, 0.252], ["H", 0.5, 0.8333, 0.252], ["H", 0.6667, 0.6667, 0.252], ["H", 0.6667, 0.1667, 0.252], ["H", 0.8333, 0.5, 0.252], ["H", 0.0, 0.8333, 0.252], ["H", 1.0, 0.3333, 0.252], ["O", 0.1512, 0.874, 0.9657], ["O", 0.6656, 0.9847, 0.909], ["O", 0.4497, 0.4801, 0.6243], ["O", 0.8451, 0.4743, 0.8116], ["Nb", 0.3331, 0.0114, 0.9364], ["O", 0.5484, 0.936, 0.6601], ["O", 0.3212, 0.8037, 0.8736], ["O", 0.012, 0.1582, 0.6665], ["Nb", 0.7971, 0.4825, 0.9368], ["Nb", 0.1838, 0.6769, 0.6484], ["Nb", 0.0195, 0.812, 0.9353], ["O", 0.7837, 0.8239, 0.8631], ["O", 0.0475, 0.8304, 0.8742], ["Hf", 0.5067, 0.8282, 0.8816], ["Nb", 0.0936, 0.7259, 0.7121], ["O", 0.2599, 0.8937, 0.7253], ["O", 0.9912, 0.3183, 0.7053], ["O", 0.4801, 0.6804, 0.9097], ["O", 0.9625, 0.7494, 0.7242], ["O", 0.4706, 0.0986, 0.909], ["O", 0.1137, 0.0566, 0.7734], ["O", 0.6246, 0.9999, 0.7892], ["O", 0.3535, 0.343, 0.9207], ["O", 0.5943, 0.0214, 0.8564], ["Nb", 0.1655, 0.166, 0.7451], ["O", 0.5094, 0.5092, 0.8776], ["O", 0.671, 0.5245, 0.9193], ["O", 0.8599, 0.2179, 0.8772], ["O", 0.7815, 0.3351, 0.916], ["O", 0.1316, 0.3369, 0.9096], ["O", 0.3091, 0.1533, 0.9599], ["O", 0.1302, 0.5611, 0.9015], ["Nb", 0.3159, 0.4542, 0.6504], ["O", 0.8336, 0.2036, 0.6276], ["O", 0.6923, 0.3911, 0.6244], ["O", 0.2475, 0.0185, 0.6799], ["O", 0.9745, 0.4805, 0.9604], ["O", 0.8767, 0.6766, 0.9621], ["O", 0.7629, 0.5736, 0.856], ["Nb", 0.9508, 0.9234, 0.8813], ["O", 0.1035, 0.3781, 0.8454], ["O", 0.2991, 0.7565, 0.6801], ["Nb", 0.8009, 0.9909, 0.938], ["Nb", 0.0067, 0.3737, 0.741], ["O", 0.305, 0.6354, 0.6257], ["O", 0.6591, 0.2926, 0.861], ["O", 0.1499, 0.0129, 0.919], ["O", 0.5266, 0.8526, 0.722], ["O", 0.9618, 0.0869, 0.9096], ["O", 0.7976, 0.9982, 0.7308], ["O", 0.693, 0.8107, 0.6254], ["O", 0.5293, 0.1632, 0.6796], ["O", 0.2843, 0.2986, 0.6689], ["O", 0.8697, 0.8386, 0.9182], ["Nb", 0.0356, 0.2525, 0.8756], ["O", 0.8151, 0.1329, 0.9602], ["O", 0.5405, 0.0933, 0.6219], ["O", 0.0718, 0.4706, 0.7874], ["Nb", 0.5019, 0.7913, 0.6864], ["O", 0.0471, 0.0983, 0.8607], ["Hf", 0.6639, 0.1714, 0.8913], ["Nb", 0.0003, 0.4403, 0.821], ["O", 0.5012, 0.5349, 0.9614], ["O", 0.139, 0.333, 0.626], ["O", 0.7524, 0.6103, 0.6674], ["O", 0.3434, 0.1968, 0.7299], ["O", 0.9843, 0.9615, 0.626], ["O", 0.1406, 0.4764, 0.6655], ["Nb", 0.8191, 0.7932, 0.6481], ["O", 0.2111, 0.8318, 0.9193], ["O", 0.5248, 0.7351, 0.8487], ["O", 0.8462, 0.2378, 0.8201], ["O", 0.6927, 0.8442, 0.9614], ["O", 0.283, 0.6294, 0.961], ["Nb", 0.8697, 0.0137, 0.6953], ["O", 0.1469, 0.3283, 0.9626], ["O", 0.2783, 0.1351, 0.6234], ["O", 0.5343, 0.0986, 0.7325], ["Hf", 0.156, 0.0898, 0.6548], ["O", 0.826, 0.2445, 0.7532], ["Nb", 0.6395, 0.133, 0.655], ["O", 0.0489, 0.0787, 0.7153], ["Nb", 0.6854, 0.4192, 0.8319], ["O", 0.5831, 0.2227, 0.81], ["O", 0.0691, 0.567, 0.7325], ["O", 0.1406, 0.3239, 0.7526], ["Hf", 0.1573, 0.1888, 0.9352], ["O", 0.9914, 0.023, 0.9608], ["Nb", 0.9729, 0.3019, 0.659], ["Nb", 0.3792, 0.0738, 0.71], ["O", 0.7064, 0.8374, 0.6811], ["O", 0.9614, 0.6437, 0.9147], ["Nb", 0.6161, 0.6268, 0.8514], ["O", 0.8673, 0.6811, 0.6225], ["O", 0.0227, 0.6514, 0.6733], ["O", 0.785, 0.1175, 0.6797], ["O", 0.1935, 0.8143, 0.6251], ["Hf", 0.1349, 0.486, 0.9397], ["Nb", 0.8283, 0.5132, 0.6488], ["Nb", 0.6558, 0.1144, 0.8202], ["O", 0.4279, 0.5996, 0.6777], ["Hf", 0.6613, 0.0443, 0.7479], ["O", 0.5693, 0.4975, 0.8209], ["Nb", 0.4977, 0.5229, 0.9226], ["Nb", 0.1304, 0.702, 0.881], ["O", 0.445, 0.9893, 0.9624], ["O", 0.0679, 0.6037, 0.8467], ["O", 0.6787, 0.3773, 0.965], ["O", 0.9956, 0.5228, 0.6262], ["O", 0.8217, 0.3535, 0.6677], ["O", 0.9549, 0.9108, 0.6752]]}, "structure_after_r2scan": {"lattice_angstrom": [[9.567, 5.524, 0.0], [-9.567, 5.524, 0.0], [0.0, 0.0, 47.81]], "sites_fractional": [["Ga", 0.0014, 0.5024, 0.5867], ["Ga", 0.1714, 0.8341, 0.5869], ["Ga", 0.002, 0.9979, 0.5879], ["Ga", 0.1641, 0.3326, 0.5871], ["Ga", 0.3334, 0.6638, 0.5868], ["Ga", 0.3298, 0.1637, 0.5875], ["Ga", 0.4973, 0.497, 0.5865], ["Ga", 0.6707, 0.832, 0.5876], ["Ga", 0.5049, 0.0082, 0.5865], ["Ga", 0.668, 0.3355, 0.5868], ["Ga", 0.8391, 0.6681, 0.5841], ["Ga", 0.8355, 0.172, 0.5882], ["N", 0.1687, 0.6663, 0.5731], ["N", 0.3357, 0.0003, 0.5733], ["N", 0.1636, 0.1666, 0.5735], ["N", 0.3321, 0.4984, 0.5729], ["N", 0.5032, 0.8354, 0.5757], ["N", 0.4989, 0.3306, 0.5741], ["N", 0.667, 0.664, 0.5735], ["N", 0.8349, 0.0027, 0.575], ["N", 0.6729, 0.1726, 0.5727], ["N", 0.8354, 0.5001, 0.5726], ["N", 0.0064, 0.8358, 0.5727], ["N", 0.0, 0.3357, 0.5737], ["Ga", 0.1667, 0.6666, 0.5326], ["Ga", 0.3334, 0.0001, 0.5327], ["Ga", 0.166, 0.1667, 0.5329], ["Ga", 0.3326, 0.4994, 0.5325], ["Ga", 0.5004, 0.8338, 0.5334], ["Ga", 0.4997, 0.3325, 0.533], ["Ga", 0.6662, 0.6661, 0.5325], ["Ga", 0.8341, 0.0011, 0.5334], ["Ga", 0.6682, 0.168, 0.5325], ["Ga", 0.8337, 0.4994, 0.5322], ["Ga", 0.0018, 0.8346, 0.5323], ["Ga", 0.9999, 0.3336, 0.5329], ["N", 0.0, 0.5, 0.5191], ["N", 0.1667, 0.8333, 0.5191], ["N", 0.0, 0.0, 0.5191], ["N", 0.1667, 0.3333, 0.5191], ["N", 0.3333, 0.6667, 0.5191], ["N", 0.3333, 0.1667, 0.5191], ["N", 0.5, 0.5, 0.5191], ["N", 0.6667, 0.8333, 0.5191], ["N", 0.5, 0.0, 0.5191], ["N", 0.6667, 0.3333, 0.5191], ["N", 0.8333, 0.6667, 0.5191], ["N", 0.8333, 0.1667, 0.5191], ["Ga", 0.0, 0.5, 0.4782], ["Ga", 0.1667, 0.8333, 0.4782], ["Ga", 0.0, 0.0, 0.4782], ["Ga", 0.1667, 0.3333, 0.4782], ["Ga", 0.3333, 0.6667, 0.4782], ["Ga", 0.3333, 0.1667, 0.4782], ["Ga", 0.5, 0.5, 0.4782], ["Ga", 0.6667, 0.8333, 0.4782], ["Ga", 0.5, 0.0, 0.4782], ["Ga", 0.6667, 0.3333, 0.4782], ["Ga", 0.8333, 0.6667, 0.4782], ["Ga", 0.8333, 0.1667, 0.4782], ["N", 0.1667, 0.6667, 0.4648], ["N", 0.3333, 1.0, 0.4648], ["N", 0.1667, 0.1667, 0.4648], ["N", 0.3333, 0.5, 0.4648], ["N", 0.5, 0.8333, 0.4648], ["N", 0.5, 0.3333, 0.4648], ["N", 0.6667, 0.6667, 0.4648], ["N", 0.8333, 1.0, 0.4648], ["N", 0.6667, 0.1667, 0.4648], ["N", 0.8333, 0.5, 0.4648], ["N", 0.0, 0.8333, 0.4648], ["N", 1.0, 0.3333, 0.4648], ["Ga", 0.1667, 0.6667, 0.4239], ["Ga", 0.3333, 1.0, 0.4239], ["Ga", 0.1667, 0.1667, 0.4239], ["Ga", 0.3333, 0.5, 0.4239], ["Ga", 0.5, 0.8333, 0.4239], ["Ga", 0.5, 0.3333, 0.4239], ["Ga", 0.6667, 0.6667, 0.4239], ["Ga", 0.8333, 1.0, 0.4239], ["Ga", 0.6667, 0.1667, 0.4239], ["Ga", 0.8333, 0.5, 0.4239], ["Ga", 0.0, 0.8333, 0.4239], ["Ga", 1.0, 0.3333, 0.4239], ["N", 0.0, 0.5, 0.4105], ["N", 0.1667, 0.8333, 0.4105], ["N", 0.0, 0.0, 0.4105], ["N", 0.1667, 0.3333, 0.4105], ["N", 0.3333, 0.6667, 0.4105], ["N", 0.3333, 0.1667, 0.4105], ["N", 0.5, 0.5, 0.4105], ["N", 0.6667, 0.8333, 0.4105], ["N", 0.5, 0.0, 0.4105], ["N", 0.6667, 0.3333, 0.4105], ["N", 0.8333, 0.6667, 0.4105], ["N", 0.8333, 0.1667, 0.4105], ["Ga", 0.0, 0.5, 0.3696], ["Ga", 0.1667, 0.8333, 0.3696], ["Ga", 0.0, 0.0, 0.3696], ["Ga", 0.1667, 0.3333, 0.3696], ["Ga", 0.3333, 0.6667, 0.3696], ["Ga", 0.3333, 0.1667, 0.3696], ["Ga", 0.5, 0.5, 0.3696], ["Ga", 0.6667, 0.8333, 0.3696], ["Ga", 0.5, 0.0, 0.3696], ["Ga", 0.6667, 0.3333, 0.3696], ["Ga", 0.8333, 0.6667, 0.3696], ["Ga", 0.8333, 0.1667, 0.3696], ["N", 0.1667, 0.6667, 0.3562], ["N", 0.3333, 1.0, 0.3562], ["N", 0.1667, 0.1667, 0.3562], ["N", 0.3333, 0.5, 0.3562], ["N", 0.5, 0.8333, 0.3562], ["N", 0.5, 0.3333, 0.3562], ["N", 0.6667, 0.6667, 0.3562], ["N", 0.8333, 1.0, 0.3562], ["N", 0.6667, 0.1667, 0.3562], ["N", 0.8333, 0.5, 0.3562], ["N", 0.0, 0.8333, 0.3562], ["N", 1.0, 0.3333, 0.3562], ["H", 0.3333, 1.0, 0.3348], ["H", 0.1667, 0.1667, 0.3348], ["H", 0.3333, 0.5, 0.3348], ["H", 0.5, 0.8333, 0.3348], ["H", 0.6667, 0.6667, 0.3348], ["H", 0.6667, 0.1667, 0.3348], ["H", 0.8333, 0.5, 0.3348], ["H", 0.0, 0.8333, 0.3348], ["H", 1.0, 0.3333, 0.3348], ["Ga", 0.9961, 0.4983, 0.9998], ["Ga", 0.1644, 0.8359, 0.0026], ["Ga", 0.9989, 0.0029, 0.9997], ["Ga", 0.1664, 0.333, 0.0014], ["Ga", 0.3289, 0.663, 0.9983], ["Ga", 0.3314, 0.1641, 0.9992], ["Ga", 0.4994, 0.5013, 0.9991], ["Ga", 0.6678, 0.831, 0.9999], ["Ga", 0.4947, 0.997, 0.0001], ["Ga", 0.6654, 0.3345, 0.0022], ["Ga", 0.8379, 0.6678, 0.9998], ["Ga", 0.831, 0.1639, 0.9993], ["N", 0.1636, 0.6662, 0.013], ["N", 0.333, 0.0015, 0.0146], ["N", 0.1671, 0.1665, 0.0135], ["N", 0.3334, 0.5006, 0.0135], ["N", 0.4983, 0.83, 0.0118], ["N", 0.4961, 0.3327, 0.0129], ["N", 0.6689, 0.6652, 0.0127], ["N", 0.8313, 0.9997, 0.0137], ["N", 0.6644, 0.1643, 0.0126], ["N", 0.8343, 0.5012, 0.0144], ["N", 0.9969, 0.8366, 0.0142], ["N", 0.9966, 0.3313, 0.0131], ["Ga", 0.1664, 0.6662, 0.054], ["Ga", 0.3336, 0.001, 0.0548], ["Ga", 0.1669, 0.1663, 0.0542], ["Ga", 0.3338, 0.5005, 0.0541], ["Ga", 0.4996, 0.8325, 0.0535], ["Ga", 0.4986, 0.3333, 0.054], ["Ga", 0.6673, 0.6663, 0.0538], ["Ga", 0.8334, 0.0001, 0.0542], ["Ga", 0.6666, 0.1659, 0.054], ["Ga", 0.8343, 0.501, 0.0547], ["Ga", 0.9989, 0.8339, 0.0545], ["Ga", 0.9992, 0.3329, 0.0541], ["N", 0.0, 0.5, 0.0677], ["N", 0.1667, 0.8333, 0.0677], ["N", 0.0, 0.0, 0.0677], ["N", 0.1667, 0.3333, 0.0677], ["N", 0.3333, 0.6667, 0.0677], ["N", 0.3333, 0.1667, 0.0677], ["N", 0.5, 0.5, 0.0677], ["N", 0.6667, 0.8333, 0.0677], ["N", 0.5, 0.0, 0.0677], ["N", 0.6667, 0.3333, 0.0677], ["N", 0.8333, 0.6667, 0.0677], ["N", 0.8333, 0.1667, 0.0677], ["Ga", 0.0, 0.5, 0.1086], ["Ga", 0.1667, 0.8333, 0.1086], ["Ga", 0.0, 0.0, 0.1086], ["Ga", 0.1667, 0.3333, 0.1086], ["Ga", 0.3333, 0.6667, 0.1086], ["Ga", 0.3333, 0.1667, 0.1086], ["Ga", 0.5, 0.5, 0.1086], ["Ga", 0.6667, 0.8333, 0.1086], ["Ga", 0.5, 0.0, 0.1086], ["Ga", 0.6667, 0.3333, 0.1086], ["Ga", 0.8333, 0.6667, 0.1086], ["Ga", 0.8333, 0.1667, 0.1086], ["N", 0.1667, 0.6667, 0.122], ["N", 0.3333, 1.0, 0.122], ["N", 0.1667, 0.1667, 0.122], ["N", 0.3333, 0.5, 0.122], ["N", 0.5, 0.8333, 0.122], ["N", 0.5, 0.3333, 0.122], ["N", 0.6667, 0.6667, 0.122], ["N", 0.8333, 1.0, 0.122], ["N", 0.6667, 0.1667, 0.122], ["N", 0.8333, 0.5, 0.122], ["N", 0.0, 0.8333, 0.122], ["N", 1.0, 0.3333, 0.122], ["Ga", 0.1667, 0.6667, 0.163], ["Ga", 0.3333, 1.0, 0.163], ["Ga", 0.1667, 0.1667, 0.163], ["Ga", 0.3333, 0.5, 0.163], ["Ga", 0.5, 0.8333, 0.163], ["Ga", 0.5, 0.3333, 0.163], ["Ga", 0.6667, 0.6667, 0.163], ["Ga", 0.8333, 1.0, 0.163], ["Ga", 0.6667, 0.1667, 0.163], ["Ga", 0.8333, 0.5, 0.163], ["Ga", 0.0, 0.8333, 0.163], ["Ga", 1.0, 0.3333, 0.163], ["N", 0.0, 0.5, 0.1764], ["N", 0.1667, 0.8333, 0.1764], ["N", 0.0, 0.0, 0.1764], ["N", 0.1667, 0.3333, 0.1764], ["N", 0.3333, 0.6667, 0.1764], ["N", 0.3333, 0.1667, 0.1764], ["N", 0.5, 0.5, 0.1764], ["N", 0.6667, 0.8333, 0.1764], ["N", 0.5, 0.0, 0.1764], ["N", 0.6667, 0.3333, 0.1764], ["N", 0.8333, 0.6667, 0.1764], ["N", 0.8333, 0.1667, 0.1764], ["Ga", 0.0, 0.5, 0.2173], ["Ga", 0.1667, 0.8333, 0.2173], ["Ga", 0.0, 0.0, 0.2173], ["Ga", 0.1667, 0.3333, 0.2173], ["Ga", 0.3333, 0.6667, 0.2173], ["Ga", 0.3333, 0.1667, 0.2173], ["Ga", 0.5, 0.5, 0.2173], ["Ga", 0.6667, 0.8333, 0.2173], ["Ga", 0.5, 0.0, 0.2173], ["Ga", 0.6667, 0.3333, 0.2173], ["Ga", 0.8333, 0.6667, 0.2173], ["Ga", 0.8333, 0.1667, 0.2173], ["N", 0.1667, 0.6667, 0.2307], ["N", 0.3333, 1.0, 0.2307], ["N", 0.1667, 0.1667, 0.2307], ["N", 0.3333, 0.5, 0.2307], ["N", 0.5, 0.8333, 0.2307], ["N", 0.5, 0.3333, 0.2307], ["N", 0.6667, 0.6667, 0.2307], ["N", 0.8333, 1.0, 0.2307], ["N", 0.6667, 0.1667, 0.2307], ["N", 0.8333, 0.5, 0.2307], ["N", 0.0, 0.8333, 0.2307], ["N", 1.0, 0.3333, 0.2307], ["H", 0.3333, 1.0, 0.252], ["H", 0.1667, 0.1667, 0.252], ["H", 0.3333, 0.5, 0.252], ["H", 0.5, 0.8333, 0.252], ["H", 0.6667, 0.6667, 0.252], ["H", 0.6667, 0.1667, 0.252], ["H", 0.8333, 0.5, 0.252], ["H", 0.0, 0.8333, 0.252], ["H", 1.0, 0.3333, 0.252], ["O", 0.1573, 0.8714, 0.9654], ["O", 0.677, 0.9805, 0.9089], ["O", 0.4556, 0.4798, 0.6241], ["O", 0.8588, 0.4729, 0.8105], ["Nb", 0.3423, 0.0088, 0.9362], ["O", 0.5544, 0.9352, 0.661], ["O", 0.3345, 0.7978, 0.8733], ["O", 0.0179, 0.1582, 0.6653], ["Nb", 0.8059, 0.4746, 0.9369], ["Nb", 0.1912, 0.677, 0.6483], ["Nb", 0.0302, 0.8026, 0.9345], ["O", 0.7974, 0.8186, 0.8645], ["O", 0.0599, 0.8249, 0.8762], ["Hf", 0.5207, 0.8233, 0.8812], ["Nb", 0.1118, 0.7345, 0.7112], ["O", 0.2805, 0.8963, 0.7254], ["O", 0.9972, 0.3184, 0.7038], ["O", 0.4886, 0.6725, 0.9094], ["O", 0.9865, 0.767, 0.7233], ["O", 0.4801, 0.0935, 0.9089], ["O", 0.1337, 0.0815, 0.7725], ["O", 0.6348, 0.001, 0.7889], ["O", 0.362, 0.3365, 0.9198], ["O", 0.6053, 0.0156, 0.8562], ["Nb", 0.1867, 0.1825, 0.743], ["O", 0.5243, 0.5028, 0.8775], ["O", 0.6819, 0.5208, 0.9198], ["O", 0.87, 0.2101, 0.8767], ["O", 0.7909, 0.3292, 0.9154], ["O", 0.1387, 0.3314, 0.9098], ["O", 0.3157, 0.1505, 0.96], ["O", 0.1477, 0.5579, 0.9012], ["Nb", 0.3234, 0.4549, 0.6504], ["O", 0.8383, 0.2021, 0.6273], ["O", 0.6988, 0.3878, 0.6247], ["O", 0.2534, 0.0142, 0.6805], ["O", 0.982, 0.4753, 0.9604], ["O", 0.8866, 0.6695, 0.9619], ["O", 0.7773, 0.5667, 0.8557], ["Nb", 0.9653, 0.9213, 0.8821], ["O", 0.1118, 0.3723, 0.8452], ["O", 0.3055, 0.757, 0.6799], ["Nb", 0.8111, 0.9908, 0.9386], ["Nb", 0.0196, 0.379, 0.7393], ["O", 0.312, 0.6354, 0.6255], ["O", 0.6731, 0.285, 0.8596], ["O", 0.1594, 0.009, 0.9191], ["O", 0.5381, 0.8531, 0.7223], ["O", 0.97, 0.0806, 0.9095], ["O", 0.8087, 0.9962, 0.7307], ["O", 0.6997, 0.8102, 0.6253], ["O", 0.5391, 0.1674, 0.6785], ["O", 0.2898, 0.2979, 0.6689], ["O", 0.8838, 0.8343, 0.9192], ["Nb", 0.0471, 0.2485, 0.8754], ["O", 0.8199, 0.1324, 0.9601], ["O", 0.5451, 0.0839, 0.622], ["O", 0.0863, 0.4692, 0.7869], ["Nb", 0.5133, 0.792, 0.6868], ["O", 0.062, 0.0944, 0.8613], ["Hf", 0.6738, 0.1658, 0.8907], ["Nb", 0.0123, 0.4375, 0.8202], ["O", 0.5052, 0.5276, 0.9611], ["O", 0.1452, 0.335, 0.6258], ["O", 0.7606, 0.6111, 0.6675], ["O", 0.361, 0.2016, 0.7289], ["O", 0.99, 0.9606, 0.626], ["O", 0.1508, 0.4781, 0.6654], ["Nb", 0.8269, 0.7941, 0.6479], ["O", 0.2235, 0.8276, 0.9193], ["O", 0.5407, 0.7295, 0.8489], ["O", 0.8565, 0.2359, 0.8196], ["O", 0.7011, 0.8422, 0.9614], ["O", 0.2891, 0.6281, 0.9611], ["Nb", 0.8804, 0.0166, 0.6952], ["O", 0.1584, 0.328, 0.9627], ["O", 0.2845, 0.1343, 0.6238], ["O", 0.5532, 0.1039, 0.731], ["Hf", 0.164, 0.089, 0.6553], ["O", 0.8421, 0.245, 0.7527], ["Nb", 0.6485, 0.1326, 0.6545], ["O", 0.0637, 0.0893, 0.7142], ["Nb", 0.698, 0.4148, 0.8307], ["O", 0.5966, 0.2233, 0.8088], ["O", 0.0742, 0.5697, 0.7316], ["O", 0.1651, 0.3431, 0.7489], ["Hf", 0.1661, 0.1853, 0.9354], ["O", 0.9978, 0.0286, 0.9612], ["Nb", 0.9819, 0.3043, 0.6582], ["Nb", 0.3947, 0.0761, 0.7093], ["O", 0.7145, 0.8381, 0.6813], ["O", 0.9731, 0.6321, 0.9148], ["Nb", 0.6316, 0.6211, 0.8516], ["O", 0.874, 0.6801, 0.6224], ["O", 0.0304, 0.6514, 0.6729], ["O", 0.7901, 0.1148, 0.6795], ["O", 0.1973, 0.8125, 0.6248], ["Hf", 0.1438, 0.4826, 0.9399], ["Nb", 0.8353, 0.5125, 0.649], ["Nb", 0.6662, 0.113, 0.8201], ["O", 0.4352, 0.6001, 0.6774], ["Hf", 0.6753, 0.0468, 0.7477], ["O", 0.584, 0.4948, 0.8205], ["Nb", 0.5065, 0.5165, 0.9224], ["Nb", 0.1441, 0.6962, 0.8808], ["O", 0.4528, 0.9879, 0.9625], ["O", 0.0786, 0.5985, 0.8468], ["O", 0.6863, 0.3677, 0.9648], ["O", 0.0011, 0.5187, 0.6263], ["O", 0.8308, 0.3542, 0.6677], ["O", 0.9623, 0.9115, 0.6755]]}, "definitions": "The barrier for holes is the channel's valence edge less the insulator's, and that for electrons is the insulator's conduction edge less the channel's. By our own rule, the glass's valence edge passes over one filled level for every 20 anions, which in oxides usually puts it 0.2 to 0.7 eV under the highest, and with nitrogen can put it further. Its conduction edge passes over up to as many empty levels that are spread over fewer than ten atoms.", "run_times": ["r²SCAN and HSE06 on the channel's crystal (4 atoms): 11 s on 16 vCPUs (Intel Xeon).", "melt, quench and vibrations of the glass with PET-MAD, 6 runs (102 atoms): 2,470 to 2,648 s each on 4 vCPUs (AMD EPYC).", "r²SCAN relaxation of the glass in the DFT code, 6 runs (102 atoms): 309 to 752 s each on 16 vCPUs (AMD EPYC, Intel Xeon).", "levels of the glass in the DFT code, once with HSE06 and twice with dielectric-dependent PBE0, 6 runs (102 atoms): 361 to 757 s each on 16 vCPUs (AMD EPYC, Intel Xeon).", "melt and quench of the insulator on the channel with PET-MAD, 10 runs (279 atoms): 1,127 to 3,699 s each on 16 vCPUs (AMD EPYC).", "r²SCAN relaxation of the stack in the DFT code, 10 runs (369 atoms): 445 to 781 s each on 16 vCPUs (AMD EPYC, Intel Xeon)."]}